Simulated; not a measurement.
{"formula": "Li2PbIrO6", "space_group": "R3", "property": "effective masses", "method": {"name": "r²SCAN without spin–orbit coupling or phonons, as the bare bands' conductivity masses, averaged over each edge's carriers at 300 K", "program": "The DFT code and BoltzTraP2 26.3.1", "known_error": "We have no test on magnets, whose masses depend strongly on the functional."}, "notes": ["A carrier's mass is the harmonic mean over directions.", "The distance to the next band is the least at one k-point, among the states within 0.1 eV of the edge.", "The masses are averaged over magnetic domains.", "Spin–orbit coupling on its heavy atoms can change the masses markedly.", "The moments are held in their order, which a real crystal may have lost at 300 K. Another order, even of nearly the same energy, can halve or double a heavy mass.", "The remaining notes are on the crystal's structure and ground state.", "The ground state's two gaps alone don't show whether spin–orbit coupling has inverted the bands.", "The magnetic orders were compared without spin–orbit coupling, which is strong on Ir, and can change which is lowest.", "r²SCAN can choose the wrong magnetic order, or give one to a crystal that really has none."], "caution": "Some of these results are doubtful; see the notes after them.", "values": {"electron_mass_mₑ": 1.5, "electron_masses_by_direction_mₑ": {"in the ab plane": 1.6, "along c": 1.5}, "electron_density_of_states_mass_mₑ": 1.8, "effective_density_of_conduction_states_at_300_K_per_cm3": 5.9e+19, "distance_to_the_next_conduction_band_of_its_spin_eV": 0.5, "hole_mass_mₑ": 2.9, "hole_masses_by_direction_mₑ": {"in the ab plane": 3.8, "along c": 2.0}, "hole_density_of_states_mass_mₑ": 5.1, "effective_density_of_valence_states_at_300_K_per_cm3": 2.9e+20, "distance_to_the_next_valence_band_of_its_spin_eV": 0.11}, "structure": {"cell": {"a": 5.198, "c": 13.856}, "sites": [["Li", "3a", 0, 0, 0], ["Li", "3a", 0, 0, 0.4979], ["Pb", "3a", 0, 0, 0.2156], ["Ir", "3a", 0, 0, 0.7064], ["O", "9b", 0.015, 0.3198, 0.7771], ["O", "9b", 0.0138, 0.7145, 0.6185]], "relaxed_in": "r²SCAN", "starting_structure": "a calculated one from the Alexandria database"}, "ground_state": {"method": "r²SCAN", "program": "dft", "energy_above_hull_meV_per_atom": 63, "magnetic_order": "antiferromagnetic", "kind_of_order_is_decided_in_this_method": false}, "notes_on_the_results": {"notes": ["The gap of these bands, 0.27 eV, is well under HSE06's, 1.22, but HSE06 can overstate the gaps of such compounds, so either may be the nearer.", "The real crystal may be a metal, without these band edges.", "The magnetic cell is twice as large as the crystal's primitive cell. That folds the bands, so the next band can be the same one, brought from another wavevector.", "The remaining notes are on the crystal's structure and ground state.", "The magnetic order is undecided, since the states that were compared may fill their orbitals differently.", "In its magnetic order, a distortion strains the crystal by up to 0.2%, which is averaged out in the structure that is given.", "Without a U, the gap in r²SCAN of a compound with moments on an open d shell can be several times too narrow."]}, "run_times": {"this_property": ["r²SCAN single point with band energies, 6 runs (20 atoms, 192 k-points, spin-polarised): from 36 s (bands at 1 k-point) to 2.1 min (bands at 280 k-points) on 16 vCPUs (Intel Xeon), summing to 8.1 min.", "BoltzTraP2, band interpolation and Boltzmann transport (20 atoms, 8 bands, 629 irreducible k-points): 14 s on 4 vCPUs (AMD EPYC).", "Together these used 2.2 vCPU-hours."]}}